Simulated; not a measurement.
{"material": "amorphous Y₀.₆B₀.₄O₁.₂₉N₀.₁₄ on 4H-SiC", "family": "amorphous insulators on GaN and silicon carbide", "design": {"channel": "4H-SiC", "host": "Y", "guest": "B", "share": 0.4, "nitrogen": 0.1}, "what": "one periodic stack of amorphous Y₀.₆B₀.₄O₁.₂₉N₀.₁₄ and 4H-SiC(0001), with two interfaces", "formula": "Y26B17C120H24N7O66Si120", "method": "Quenched from the melt with the learned potential PET-MAD, and partly relaxed in r²SCAN with the channel's inner planes held. The barriers use this stack's line-up, HSE06 edges for the channel, and dielectric-dependent PBE0 edges for the vibrating glass. The channel is two mirrored halves, whose backs are capped with hydrogen and face each other across a gap.", "check_against_measurements": {"summary": "Barriers for holes were compared with 18 photoemission values from three groups, mostly of simple oxides on GaN. A change of insulator within one group's values was 0.63 eV off, against 1.03 eV for predicting no change, but among the metal oxides alone it was hardly better than predicting no change. Barriers for electrons failed the same check (1.6 eV off, no better than no change), and oxynitrides, the interface's own dipole and the other properties are unchecked.", "properties": {"barrier for holes": {"bar": "missed, with an error in a change of 0.63 eV, where 0.5 was allowed and predicting no change gives 1.03", "least_change_taken_as_resolved": "0.65 eV"}}, "failed": {"barrier for electrons": "an error in a change of 1.63 eV, against a bar of 0.50 and 1.60 for predicting no change"}}, "known_limit": "Against 12 measured cases on GaN and SiC, ten of this method's conduction edges were within about 0.8 eV, as often high as low. MgO's was about 3 eV too low, and that of an oxide of Al and Ti 1.5 eV too high. So a change in the barrier for electrons between insulators was no better than predicting none.", "caveats": ["By our own rule, a cell is partly crystallised if its cations' strongest Bragg peak is over half a perfect crystal's. Glassy ones have 0.15 to 0.4 of it, and some lie between.", "The hybrid's gaps of these glasses can miss those of real films by about 2 eV either way. Silica's is 9.9 eV against a measured 8.9 (Afanas'ev and Stesmans, 2000), and MgO's barriers on GaN are 2.3 eV for holes and 0.1 for electrons, against a measured 1.2 and 2.8 (Supardan and colleagues, 2019)."], "quench_ps": 13.8, "partly_crystallised": false, "strongest_bragg_peak_of_the_cations": 0.211, "barriers_ev": {"electrons": 1.766, "holes": 1.098}, "r2scan_gap_at_one_k_point_ev": 1.454, "largest_force_left_ev_angstrom": 0.494, "structure_from_learned_potential": {"lattice_angstrom": [[9.228, 5.328, 0.0], [-9.228, 5.328, 0.0], [0.0, 0.0, 45.959]], "sites_fractional": [["Si", 0.0018, 0.5039, 0.5972], ["Si", 0.1686, 0.8403, 0.5962], ["Si", 0.0012, 0.0036, 0.5981], ["Si", 0.1766, 0.337, 0.596], ["Si", 0.3334, 0.6693, 0.5968], ["Si", 0.3311, 0.1611, 0.5967], ["Si", 0.4972, 0.4994, 0.5952], ["Si", 0.6673, 0.8354, 0.598], ["Si", 0.5046, 0.0037, 0.5959], ["Si", 0.6668, 0.3325, 0.5957], ["Si", 0.8354, 0.6709, 0.5971], ["Si", 0.8356, 0.1674, 0.5883], ["C", 0.1664, 0.6707, 0.5833], ["C", 0.3371, 0.001, 0.5822], ["C", 0.1685, 0.1677, 0.5831], ["C", 0.334, 0.5034, 0.5814], ["C", 0.502, 0.8362, 0.5833], ["C", 0.4985, 0.3311, 0.5833], ["C", 0.6661, 0.6678, 0.5836], ["C", 0.8339, 0.9997, 0.5826], ["C", 0.6695, 0.1687, 0.5813], ["C", 0.8332, 0.5003, 0.5834], ["C", 0.0015, 0.8381, 0.5827], ["C", 0.0051, 0.3356, 0.584], ["Si", 0.1665, 0.668, 0.5419], ["Si", 0.3335, 0.9997, 0.5413], ["Si", 0.1674, 0.1666, 0.5418], ["Si", 0.3336, 0.5007, 0.5411], ["Si", 0.5, 0.8333, 0.5419], ["Si", 0.4993, 0.3329, 0.5417], ["Si", 0.6663, 0.6669, 0.542], ["Si", 0.8331, 0.9988, 0.5409], ["Si", 0.6665, 0.1667, 0.5402], ["Si", 0.8334, 0.5007, 0.5419], ["Si", 0.0005, 0.8343, 0.5418], ["Si", 0.0017, 0.3345, 0.541], ["C", 0.1667, 0.5, 0.5279], ["C", 0.3333, 0.8333, 0.5279], ["C", 0.1667, 1.0, 0.5279], ["C", 0.3333, 0.3333, 0.5279], ["C", 0.5, 0.6667, 0.5279], ["C", 0.5, 0.1667, 0.5279], ["C", 0.6667, 0.5, 0.5279], ["C", 0.8333, 0.8333, 0.5279], ["C", 0.6667, 1.0, 0.5279], ["C", 0.8333, 0.3333, 0.5279], ["C", 0.0, 0.6667, 0.5279], ["C", 0.0, 0.1667, 0.5279], ["Si", 0.1667, 0.5, 0.4867], ["Si", 0.3333, 0.8333, 0.4867], ["Si", 0.1667, 1.0, 0.4867], ["Si", 0.3333, 0.3333, 0.4867], ["Si", 0.5, 0.6667, 0.4867], ["Si", 0.5, 0.1667, 0.4867], ["Si", 0.6667, 0.5, 0.4867], ["Si", 0.8333, 0.8333, 0.4867], ["Si", 0.6667, 1.0, 0.4867], ["Si", 0.8333, 0.3333, 0.4867], ["Si", 0.0, 0.6667, 0.4867], ["Si", 0.0, 0.1667, 0.4867], ["C", 0.1667, 0.6667, 0.473], ["C", 0.3333, 0.0, 0.473], ["C", 0.1667, 0.1667, 0.473], ["C", 0.3333, 0.5, 0.473], ["C", 0.5, 0.8333, 0.473], ["C", 0.5, 0.3333, 0.473], ["C", 0.6667, 0.6667, 0.473], ["C", 0.8333, 0.0, 0.473], ["C", 0.6667, 0.1667, 0.473], ["C", 0.8333, 0.5, 0.473], ["C", 0.0, 0.8333, 0.473], ["C", 0.0, 0.3333, 0.473], ["Si", 0.1667, 0.6667, 0.4319], ["Si", 0.3333, 0.0, 0.4319], ["Si", 0.1667, 0.1667, 0.4319], ["Si", 0.3333, 0.5, 0.4319], ["Si", 0.5, 0.8333, 0.4319], ["Si", 0.5, 0.3333, 0.4319], ["Si", 0.6667, 0.6667, 0.4319], ["Si", 0.8333, 0.0, 0.4319], ["Si", 0.6667, 0.1667, 0.4319], ["Si", 0.8333, 0.5, 0.4319], ["Si", 0.0, 0.8333, 0.4319], ["Si", 0.0, 0.3333, 0.4319], ["C", 1.0, 0.5, 0.4183], ["C", 0.1667, 0.8333, 0.4183], ["C", 0.0, 0.0, 0.4183], ["C", 0.1667, 0.3333, 0.4183], ["C", 0.3333, 0.6667, 0.4183], ["C", 0.3333, 0.1667, 0.4183], ["C", 0.5, 0.5, 0.4183], ["C", 0.6667, 0.8333, 0.4183], ["C", 0.5, 1.0, 0.4183], ["C", 0.6667, 0.3333, 0.4183], ["C", 0.8333, 0.6667, 0.4183], ["C", 0.8333, 0.1667, 0.4183], ["Si", 1.0, 0.5, 0.3771], ["Si", 0.1667, 0.8333, 0.3771], ["Si", 0.0, 0.0, 0.3771], ["Si", 0.1667, 0.3333, 0.3771], ["Si", 0.3333, 0.6667, 0.3771], ["Si", 0.3333, 0.1667, 0.3771], ["Si", 0.5, 0.5, 0.3771], ["Si", 0.6667, 0.8333, 0.3771], ["Si", 0.5, 1.0, 0.3771], ["Si", 0.6667, 0.3333, 0.3771], ["Si", 0.8333, 0.6667, 0.3771], ["Si", 0.8333, 0.1667, 0.3771], ["C", 0.1667, 0.6667, 0.3634], ["C", 0.3333, 0.0, 0.3634], ["C", 0.1667, 0.1667, 0.3634], ["C", 0.3333, 0.5, 0.3634], ["C", 0.5, 0.8333, 0.3634], ["C", 0.5, 0.3333, 0.3634], ["C", 0.6667, 0.6667, 0.3634], ["C", 0.8333, 0.0, 0.3634], ["C", 0.6667, 0.1667, 0.3634], ["C", 0.8333, 0.5, 0.3634], ["C", 0.0, 0.8333, 0.3634], ["C", 0.0, 0.3333, 0.3634], ["H", 0.1667, 0.6667, 0.3401], ["H", 0.3333, 0.0, 0.3401], ["H", 0.1667, 0.1667, 0.3401], ["H", 0.3333, 0.5, 0.3401], ["H", 0.5, 0.8333, 0.3401], ["H", 0.5, 0.3333, 0.3401], ["H", 0.6667, 0.6667, 0.3401], ["H", 0.8333, 0.0, 0.3401], ["H", 0.6667, 0.1667, 0.3401], ["H", 0.8333, 0.5, 0.3401], ["H", 0.0, 0.8333, 0.3401], ["H", 0.0, 0.3333, 0.3401], ["Si", 0.9947, 0.5025, 0.9993], ["Si", 0.1677, 0.8347, 0.0077], ["Si", 0.0072, 0.008, 0.9996], ["Si", 0.1675, 0.3373, 0.9993], ["Si", 0.334, 0.6668, 0.9972], ["Si", 0.3392, 0.1692, 0.9999], ["Si", 0.5011, 0.5039, 0.9983], ["Si", 0.6732, 0.8418, 0.9992], ["Si", 0.5008, 0.9969, 0.9982], ["Si", 0.6711, 0.342, 0.9997], ["Si", 0.8365, 0.6741, 0.9989], ["Si", 0.8312, 0.1651, 0.0004], ["C", 0.1675, 0.6667, 0.013], ["C", 0.3365, 0.001, 0.0135], ["C", 0.1727, 0.1724, 0.0133], ["C", 0.3342, 0.503, 0.0128], ["C", 0.5011, 0.8329, 0.0124], ["C", 0.5023, 0.3376, 0.0134], ["C", 0.6682, 0.6715, 0.0124], ["C", 0.8382, 0.0034, 0.0142], ["C", 0.6648, 0.1683, 0.0127], ["C", 0.8344, 0.507, 0.0141], ["C", 0.0025, 0.8382, 0.0139], ["C", 0.9985, 0.3353, 0.0127], ["Si", 0.1669, 0.6658, 0.0552], ["Si", 0.3347, 0.0009, 0.0555], ["Si", 0.1679, 0.1685, 0.0545], ["Si", 0.334, 0.5007, 0.0542], ["Si", 0.5005, 0.8329, 0.0541], ["Si", 0.5004, 0.3347, 0.0545], ["Si", 0.6663, 0.6671, 0.0541], ["Si", 0.8341, 0.0006, 0.0549], ["Si", 0.6663, 0.1668, 0.0543], ["Si", 0.833, 0.5009, 0.0548], ["Si", 0.9995, 0.8339, 0.0555], ["Si", 0.9994, 0.3333, 0.0543], ["C", 0.1667, 0.5, 0.0684], ["C", 0.3333, 0.8333, 0.0684], ["C", 0.1667, 1.0, 0.0684], ["C", 0.3333, 0.3333, 0.0684], ["C", 0.5, 0.6667, 0.0684], ["C", 0.5, 0.1667, 0.0684], ["C", 0.6667, 0.5, 0.0684], ["C", 0.8333, 0.8333, 0.0684], ["C", 0.6667, 1.0, 0.0684], ["C", 0.8333, 0.3333, 0.0684], ["C", 0.0, 0.6667, 0.0684], ["C", 0.0, 0.1667, 0.0684], ["Si", 0.1667, 0.5, 0.1096], ["Si", 0.3333, 0.8333, 0.1096], ["Si", 0.1667, 1.0, 0.1096], ["Si", 0.3333, 0.3333, 0.1096], ["Si", 0.5, 0.6667, 0.1096], ["Si", 0.5, 0.1667, 0.1096], ["Si", 0.6667, 0.5, 0.1096], ["Si", 0.8333, 0.8333, 0.1096], ["Si", 0.6667, 1.0, 0.1096], ["Si", 0.8333, 0.3333, 0.1096], ["Si", 0.0, 0.6667, 0.1096], ["Si", 0.0, 0.1667, 0.1096], ["C", 0.1667, 0.6667, 0.1233], ["C", 0.3333, 0.0, 0.1233], ["C", 0.1667, 0.1667, 0.1233], ["C", 0.3333, 0.5, 0.1233], ["C", 0.5, 0.8333, 0.1233], ["C", 0.5, 0.3333, 0.1233], ["C", 0.6667, 0.6667, 0.1233], ["C", 0.8333, 0.0, 0.1233], ["C", 0.6667, 0.1667, 0.1233], ["C", 0.8333, 0.5, 0.1233], ["C", 0.0, 0.8333, 0.1233], ["C", 0.0, 0.3333, 0.1233], ["Si", 0.1667, 0.6667, 0.1644], ["Si", 0.3333, 0.0, 0.1644], ["Si", 0.1667, 0.1667, 0.1644], ["Si", 0.3333, 0.5, 0.1644], ["Si", 0.5, 0.8333, 0.1644], ["Si", 0.5, 0.3333, 0.1644], ["Si", 0.6667, 0.6667, 0.1644], ["Si", 0.8333, 0.0, 0.1644], ["Si", 0.6667, 0.1667, 0.1644], ["Si", 0.8333, 0.5, 0.1644], ["Si", 0.0, 0.8333, 0.1644], ["Si", 0.0, 0.3333, 0.1644], ["C", 1.0, 0.5, 0.1779], ["C", 0.1667, 0.8333, 0.1779], ["C", 0.0, 0.0, 0.1779], ["C", 0.1667, 0.3333, 0.1779], ["C", 0.3333, 0.6667, 0.1779], ["C", 0.3333, 0.1667, 0.1779], ["C", 0.5, 0.5, 0.1779], ["C", 0.6667, 0.8333, 0.1779], ["C", 0.5, 1.0, 0.1779], ["C", 0.6667, 0.3333, 0.1779], ["C", 0.8333, 0.6667, 0.1779], ["C", 0.8333, 0.1667, 0.1779], ["Si", 1.0, 0.5, 0.2191], ["Si", 0.1667, 0.8333, 0.2191], ["Si", 0.0, 0.0, 0.2191], ["Si", 0.1667, 0.3333, 0.2191], ["Si", 0.3333, 0.6667, 0.2191], ["Si", 0.3333, 0.1667, 0.2191], ["Si", 0.5, 0.5, 0.2191], ["Si", 0.6667, 0.8333, 0.2191], ["Si", 0.5, 1.0, 0.2191], ["Si", 0.6667, 0.3333, 0.2191], ["Si", 0.8333, 0.6667, 0.2191], ["Si", 0.8333, 0.1667, 0.2191], ["C", 0.1667, 0.6667, 0.2329], ["C", 0.3333, 0.0, 0.2329], ["C", 0.1667, 0.1667, 0.2329], ["C", 0.3333, 0.5, 0.2329], ["C", 0.5, 0.8333, 0.2329], ["C", 0.5, 0.3333, 0.2329], ["C", 0.6667, 0.6667, 0.2329], ["C", 0.8333, 0.0, 0.2329], ["C", 0.6667, 0.1667, 0.2329], ["C", 0.8333, 0.5, 0.2329], ["C", 0.0, 0.8333, 0.2329], ["C", 0.0, 0.3333, 0.2329], ["H", 0.1667, 0.6667, 0.2561], ["H", 0.3333, 0.0, 0.2561], ["H", 0.1667, 0.1667, 0.2561], ["H", 0.3333, 0.5, 0.2561], ["H", 0.5, 0.8333, 0.2561], ["H", 0.5, 0.3333, 0.2561], ["H", 0.6667, 0.6667, 0.2561], ["H", 0.8333, 0.0, 0.2561], ["H", 0.6667, 0.1667, 0.2561], ["H", 0.8333, 0.5, 0.2561], ["H", 0.0, 0.8333, 0.2561], ["H", 0.0, 0.3333, 0.2561], ["O", 0.9089, 0.4331, 0.6876], ["Y", 0.5618, 0.1762, 0.9341], ["B", 0.7669, 0.6564, 0.6924], ["Y", 0.3143, 0.2941, 0.937], ["Y", 0.8644, 0.9331, 0.673], ["O", 0.7549, 0.1953, 0.744], ["O", 0.6817, 0.3595, 0.9644], ["O", 0.2717, 0.8407, 0.7255], ["O", 0.36, 0.3878, 0.7715], ["O", 0.5098, 0.3367, 0.9151], ["O", 0.0047, 0.6642, 0.8654], ["O", 0.5256, 0.2232, 0.8597], ["O", 0.1506, 0.6783, 0.8089], ["O", 0.7268, 0.1891, 0.9019], ["O", 0.354, 0.1602, 0.9647], ["Y", 0.5686, 0.1552, 0.7723], ["O", 0.8471, 0.6797, 0.6316], ["N", 0.3277, 0.9848, 0.7868], ["Y", 0.0912, 0.4535, 0.9334], ["O", 0.5553, 0.9378, 0.7553], ["Y", 0.9798, 0.3874, 0.7502], ["O", 0.2043, 0.3533, 0.6322], ["O", 0.5813, 0.3804, 0.7798], ["Y", 0.6913, 0.5357, 0.9341], ["B", 0.1153, 0.2088, 0.7131], ["O", 0.3154, 0.1323, 0.6325], ["O", 0.5593, 0.1701, 0.6745], ["O", 0.1026, 0.8439, 0.9035], ["O", 0.1724, 0.659, 0.6869], ["B", 0.2762, 0.7442, 0.7063], ["B", 0.5795, 0.169, 0.6459], ["O", 0.4214, 0.004, 0.9044], ["O", 0.9779, 0.2692, 0.9002], ["B", 0.0087, 0.6222, 0.8022], ["O", 0.0126, 0.0616, 0.7109], ["N", 0.7249, 0.809, 0.8246], ["Y", 0.1059, 0.4349, 0.6709], ["N", 0.8359, 0.6936, 0.8974], ["B", 0.7692, 0.0105, 0.9489], ["O", 0.2268, 0.9978, 0.6775], ["Y", 0.2711, 0.0516, 0.8797], ["O", 0.2155, 0.6237, 0.9048], ["B", 0.3923, 0.9911, 0.8147], ["O", 0.0193, 0.0131, 0.9649], ["O", 0.3094, 0.9436, 0.8403], ["Y", 0.3262, 0.4827, 0.7281], ["Y", 0.576, 0.043, 0.8651], ["O", 0.9143, 0.7693, 0.695], ["Y", 0.2063, 0.0138, 0.7291], ["O", 0.009, 0.5027, 0.6322], ["Y", 0.0835, 0.2085, 0.8616], ["Y", 0.3561, 0.4368, 0.8188], ["O", 0.1688, 0.3433, 0.9635], ["Y", 0.5009, 0.7092, 0.6646], ["O", 0.8137, 0.1407, 0.9645], ["O", 0.987, 0.5085, 0.9645], ["O", 0.4544, 0.8101, 0.8736], ["O", 0.8665, 0.5087, 0.7332], ["B", 0.485, 0.3205, 0.8536], ["O", 0.0676, 0.025, 0.7693], ["O", 0.6926, 0.8741, 0.9632], ["O", 0.9197, 0.4952, 0.7881], ["Y", 0.7946, 0.0094, 0.7452], ["B", 0.0655, 0.1425, 0.7833], ["O", 0.2035, 0.452, 0.8459], ["B", 0.488, 0.404, 0.7625], ["O", 0.6765, 0.8483, 0.633], ["N", 0.351, 0.4649, 0.6764], ["O", 0.938, 0.7073, 0.8059], ["O", 0.0608, 0.9895, 0.8539], ["B", 0.7721, 0.9346, 0.8377], ["O", 0.7057, 0.756, 0.7722], ["Y", 0.4916, 0.3211, 0.6958], ["O", 0.8454, 0.6952, 0.964], ["B", 0.9853, 0.7296, 0.89], ["O", 0.4542, 0.1517, 0.7296], ["O", 0.5409, 0.4677, 0.7357], ["O", 0.6759, 0.7088, 0.6875], ["O", 0.3354, 0.6657, 0.6315], ["Y", 0.1215, 0.9492, 0.8119], ["B", 0.238, 0.0018, 0.6489], ["Y", 0.4103, 0.8056, 0.9221], ["O", 0.501, 0.5018, 0.9625], ["O", 0.7193, 0.9819, 0.6985], ["B", 0.8383, 0.1608, 0.9072], ["O", 0.2158, 0.5682, 0.7528], ["B", 0.3428, 0.4295, 0.6473], ["O", 0.1752, 0.8664, 0.6325], ["Y", 0.7924, 0.652, 0.8498], ["O", 0.1373, 0.1888, 0.8094], ["O", 0.8139, 0.0574, 0.8496], ["Y", 0.5376, 0.0097, 0.7104], ["Y", 0.96, 0.9243, 0.9228], ["O", 0.5257, 0.0357, 0.6313], ["O", 0.1584, 0.1455, 0.9049], ["O", 0.5714, 0.4626, 0.8432], ["Y", 0.9866, 0.6608, 0.6629], ["O", 0.3349, 0.2723, 0.8535], ["N", 0.0895, 0.3261, 0.713], ["Y", 0.2274, 0.6656, 0.8582], ["O", 0.4926, 0.9848, 0.9629], ["O", 0.6509, 0.2991, 0.6307], ["B", 0.6328, 0.7482, 0.7977], ["O", 0.98, 0.1914, 0.7716], ["Y", 0.779, 0.5849, 0.7667], ["B", 0.8314, 0.4755, 0.7042], ["O", 0.5403, 0.0398, 0.8162], ["O", 0.3185, 0.6594, 0.962], ["O", 0.9946, 0.0149, 0.6326], ["N", 0.8006, 0.018, 0.919], ["O", 0.4714, 0.4835, 0.6308], ["N", 0.7313, 0.5099, 0.6899], ["Y", 0.3448, 0.7738, 0.7739], ["O", 0.2594, 0.2372, 0.7166], ["O", 0.4835, 0.6798, 0.7995], ["O", 0.4105, 0.7513, 0.7043]]}, "structure_after_r2scan": {"lattice_angstrom": [[9.228, 5.328, 0.0], [-9.228, 5.328, 0.0], [0.0, 0.0, 45.959]], "sites_fractional": [["Si", 0.0012, 0.4983, 0.5972], ["Si", 0.1687, 0.8385, 0.5971], ["Si", 0.9999, 0.0015, 0.5988], ["Si", 0.1748, 0.334, 0.5958], ["Si", 0.3326, 0.6663, 0.5974], ["Si", 0.3319, 0.1598, 0.5967], ["Si", 0.495, 0.4963, 0.5963], ["Si", 0.6644, 0.8303, 0.5985], ["Si", 0.5038, 0.0004, 0.5952], ["Si", 0.6666, 0.3297, 0.5959], ["Si", 0.8353, 0.6692, 0.5981], ["Si", 0.8344, 0.1646, 0.5882], ["C", 0.1657, 0.668, 0.5838], ["C", 0.3364, 0.9989, 0.5821], ["C", 0.1677, 0.1649, 0.5832], ["C", 0.3335, 0.5009, 0.5816], ["C", 0.5009, 0.833, 0.5832], ["C", 0.499, 0.3301, 0.5836], ["C", 0.6652, 0.6641, 0.5841], ["C", 0.8319, 0.9965, 0.583], ["C", 0.6689, 0.1668, 0.5809], ["C", 0.8332, 0.4988, 0.5839], ["C", 0.0009, 0.8358, 0.5833], ["C", 0.0042, 0.3322, 0.5831], ["Si", 0.1663, 0.6677, 0.5423], ["Si", 0.3332, 0.9991, 0.5414], ["Si", 0.1671, 0.1659, 0.542], ["Si", 0.3337, 0.5004, 0.5414], ["Si", 0.4997, 0.8325, 0.5421], ["Si", 0.4995, 0.3329, 0.542], ["Si", 0.6658, 0.6659, 0.5424], ["Si", 0.8328, 0.9982, 0.5411], ["Si", 0.6665, 0.1665, 0.5401], ["Si", 0.8333, 0.5006, 0.5422], ["Si", 0.0005, 0.834, 0.5423], ["Si", 0.0015, 0.3337, 0.5408], ["C", 0.1667, 0.5, 0.5279], ["C", 0.3333, 0.8333, 0.5279], ["C", 0.1667, 1.0, 0.5279], ["C", 0.3333, 0.3333, 0.5279], ["C", 0.5, 0.6667, 0.5279], ["C", 0.5, 0.1667, 0.5279], ["C", 0.6667, 0.5, 0.5279], ["C", 0.8333, 0.8333, 0.5279], ["C", 0.6667, 1.0, 0.5279], ["C", 0.8333, 0.3333, 0.5279], ["C", 0.0, 0.6667, 0.5279], ["C", 0.0, 0.1667, 0.5279], ["Si", 0.1667, 0.5, 0.4867], ["Si", 0.3333, 0.8333, 0.4867], ["Si", 0.1667, 1.0, 0.4867], ["Si", 0.3333, 0.3333, 0.4867], ["Si", 0.5, 0.6667, 0.4867], ["Si", 0.5, 0.1667, 0.4867], ["Si", 0.6667, 0.5, 0.4867], ["Si", 0.8333, 0.8333, 0.4867], ["Si", 0.6667, 1.0, 0.4867], ["Si", 0.8333, 0.3333, 0.4867], ["Si", 0.0, 0.6667, 0.4867], ["Si", 0.0, 0.1667, 0.4867], ["C", 0.1667, 0.6667, 0.473], ["C", 0.3333, 0.0, 0.473], ["C", 0.1667, 0.1667, 0.473], ["C", 0.3333, 0.5, 0.473], ["C", 0.5, 0.8333, 0.473], ["C", 0.5, 0.3333, 0.473], ["C", 0.6667, 0.6667, 0.473], ["C", 0.8333, 0.0, 0.473], ["C", 0.6667, 0.1667, 0.473], ["C", 0.8333, 0.5, 0.473], ["C", 0.0, 0.8333, 0.473], ["C", 0.0, 0.3333, 0.473], ["Si", 0.1667, 0.6667, 0.4319], ["Si", 0.3333, 0.0, 0.4319], ["Si", 0.1667, 0.1667, 0.4319], ["Si", 0.3333, 0.5, 0.4319], ["Si", 0.5, 0.8333, 0.4319], ["Si", 0.5, 0.3333, 0.4319], ["Si", 0.6667, 0.6667, 0.4319], ["Si", 0.8333, 0.0, 0.4319], ["Si", 0.6667, 0.1667, 0.4319], ["Si", 0.8333, 0.5, 0.4319], ["Si", 0.0, 0.8333, 0.4319], ["Si", 0.0, 0.3333, 0.4319], ["C", 1.0, 0.5, 0.4183], ["C", 0.1667, 0.8333, 0.4183], ["C", 0.0, 0.0, 0.4183], ["C", 0.1667, 0.3333, 0.4183], ["C", 0.3333, 0.6667, 0.4183], ["C", 0.3333, 0.1667, 0.4183], ["C", 0.5, 0.5, 0.4183], ["C", 0.6667, 0.8333, 0.4183], ["C", 0.5, 1.0, 0.4183], ["C", 0.6667, 0.3333, 0.4183], ["C", 0.8333, 0.6667, 0.4183], ["C", 0.8333, 0.1667, 0.4183], ["Si", 1.0, 0.5, 0.3771], ["Si", 0.1667, 0.8333, 0.3771], ["Si", 0.0, 0.0, 0.3771], ["Si", 0.1667, 0.3333, 0.3771], ["Si", 0.3333, 0.6667, 0.3771], ["Si", 0.3333, 0.1667, 0.3771], ["Si", 0.5, 0.5, 0.3771], ["Si", 0.6667, 0.8333, 0.3771], ["Si", 0.5, 1.0, 0.3771], ["Si", 0.6667, 0.3333, 0.3771], ["Si", 0.8333, 0.6667, 0.3771], ["Si", 0.8333, 0.1667, 0.3771], ["C", 0.1667, 0.6667, 0.3634], ["C", 0.3333, 0.0, 0.3634], ["C", 0.1667, 0.1667, 0.3634], ["C", 0.3333, 0.5, 0.3634], ["C", 0.5, 0.8333, 0.3634], ["C", 0.5, 0.3333, 0.3634], ["C", 0.6667, 0.6667, 0.3634], ["C", 0.8333, 0.0, 0.3634], ["C", 0.6667, 0.1667, 0.3634], ["C", 0.8333, 0.5, 0.3634], ["C", 0.0, 0.8333, 0.3634], ["C", 0.0, 0.3333, 0.3634], ["H", 0.1667, 0.6667, 0.3401], ["H", 0.3333, 0.0, 0.3401], ["H", 0.1667, 0.1667, 0.3401], ["H", 0.3333, 0.5, 0.3401], ["H", 0.5, 0.8333, 0.3401], ["H", 0.5, 0.3333, 0.3401], ["H", 0.6667, 0.6667, 0.3401], ["H", 0.8333, 0.0, 0.3401], ["H", 0.6667, 0.1667, 0.3401], ["H", 0.8333, 0.5, 0.3401], ["H", 0.0, 0.8333, 0.3401], ["H", 0.0, 0.3333, 0.3401], ["Si", 0.9955, 0.5009, 0.999], ["Si", 0.1666, 0.8332, 0.0078], ["Si", 0.0057, 0.0047, 0.9998], ["Si", 0.1658, 0.3353, 0.9991], ["Si", 0.3352, 0.6678, 0.9979], ["Si", 0.3364, 0.1668, 0.9998], ["Si", 0.4976, 0.4997, 0.9985], ["Si", 0.671, 0.8386, 0.0003], ["Si", 0.4988, 0.9952, 0.9989], ["Si", 0.6693, 0.3368, 0.9992], ["Si", 0.8346, 0.6709, 0.9989], ["Si", 0.8302, 0.1616, 0.0001], ["C", 0.1666, 0.6656, 0.0132], ["C", 0.3346, 0.9998, 0.014], ["C", 0.1707, 0.1706, 0.0133], ["C", 0.3323, 0.501, 0.0128], ["C", 0.501, 0.8326, 0.0134], ["C", 0.5015, 0.3345, 0.0133], ["C", 0.666, 0.668, 0.0125], ["C", 0.8375, 0.0016, 0.0145], ["C", 0.6652, 0.1662, 0.0127], ["C", 0.8331, 0.5035, 0.0135], ["C", 0.0006, 0.8351, 0.014], ["C", 0.9972, 0.3328, 0.0125], ["Si", 0.1666, 0.6657, 0.0551], ["Si", 0.3343, 0.0005, 0.0555], ["Si", 0.1677, 0.1683, 0.0544], ["Si", 0.3337, 0.5002, 0.054], ["Si", 0.5004, 0.8328, 0.0543], ["Si", 0.5003, 0.334, 0.0542], ["Si", 0.6659, 0.6662, 0.054], ["Si", 0.8343, 0.0007, 0.0549], ["Si", 0.6664, 0.1664, 0.0541], ["Si", 0.8326, 0.5003, 0.0543], ["Si", 0.9992, 0.8333, 0.0555], ["Si", 0.999, 0.3327, 0.0541], ["C", 0.1667, 0.5, 0.0684], ["C", 0.3333, 0.8333, 0.0684], ["C", 0.1667, 1.0, 0.0684], ["C", 0.3333, 0.3333, 0.0684], ["C", 0.5, 0.6667, 0.0684], ["C", 0.5, 0.1667, 0.0684], ["C", 0.6667, 0.5, 0.0684], ["C", 0.8333, 0.8333, 0.0684], ["C", 0.6667, 1.0, 0.0684], ["C", 0.8333, 0.3333, 0.0684], ["C", 0.0, 0.6667, 0.0684], ["C", 0.0, 0.1667, 0.0684], ["Si", 0.1667, 0.5, 0.1096], ["Si", 0.3333, 0.8333, 0.1096], ["Si", 0.1667, 1.0, 0.1096], ["Si", 0.3333, 0.3333, 0.1096], ["Si", 0.5, 0.6667, 0.1096], ["Si", 0.5, 0.1667, 0.1096], ["Si", 0.6667, 0.5, 0.1096], ["Si", 0.8333, 0.8333, 0.1096], ["Si", 0.6667, 1.0, 0.1096], ["Si", 0.8333, 0.3333, 0.1096], ["Si", 0.0, 0.6667, 0.1096], ["Si", 0.0, 0.1667, 0.1096], ["C", 0.1667, 0.6667, 0.1233], ["C", 0.3333, 0.0, 0.1233], ["C", 0.1667, 0.1667, 0.1233], ["C", 0.3333, 0.5, 0.1233], ["C", 0.5, 0.8333, 0.1233], ["C", 0.5, 0.3333, 0.1233], ["C", 0.6667, 0.6667, 0.1233], ["C", 0.8333, 0.0, 0.1233], ["C", 0.6667, 0.1667, 0.1233], ["C", 0.8333, 0.5, 0.1233], ["C", 0.0, 0.8333, 0.1233], ["C", 0.0, 0.3333, 0.1233], ["Si", 0.1667, 0.6667, 0.1644], ["Si", 0.3333, 0.0, 0.1644], ["Si", 0.1667, 0.1667, 0.1644], ["Si", 0.3333, 0.5, 0.1644], ["Si", 0.5, 0.8333, 0.1644], ["Si", 0.5, 0.3333, 0.1644], ["Si", 0.6667, 0.6667, 0.1644], ["Si", 0.8333, 0.0, 0.1644], ["Si", 0.6667, 0.1667, 0.1644], ["Si", 0.8333, 0.5, 0.1644], ["Si", 0.0, 0.8333, 0.1644], ["Si", 0.0, 0.3333, 0.1644], ["C", 1.0, 0.5, 0.1779], ["C", 0.1667, 0.8333, 0.1779], ["C", 0.0, 0.0, 0.1779], ["C", 0.1667, 0.3333, 0.1779], ["C", 0.3333, 0.6667, 0.1779], ["C", 0.3333, 0.1667, 0.1779], ["C", 0.5, 0.5, 0.1779], ["C", 0.6667, 0.8333, 0.1779], ["C", 0.5, 1.0, 0.1779], ["C", 0.6667, 0.3333, 0.1779], ["C", 0.8333, 0.6667, 0.1779], ["C", 0.8333, 0.1667, 0.1779], ["Si", 1.0, 0.5, 0.2191], ["Si", 0.1667, 0.8333, 0.2191], ["Si", 0.0, 0.0, 0.2191], ["Si", 0.1667, 0.3333, 0.2191], ["Si", 0.3333, 0.6667, 0.2191], ["Si", 0.3333, 0.1667, 0.2191], ["Si", 0.5, 0.5, 0.2191], ["Si", 0.6667, 0.8333, 0.2191], ["Si", 0.5, 1.0, 0.2191], ["Si", 0.6667, 0.3333, 0.2191], ["Si", 0.8333, 0.6667, 0.2191], ["Si", 0.8333, 0.1667, 0.2191], ["C", 0.1667, 0.6667, 0.2329], ["C", 0.3333, 0.0, 0.2329], ["C", 0.1667, 0.1667, 0.2329], ["C", 0.3333, 0.5, 0.2329], ["C", 0.5, 0.8333, 0.2329], ["C", 0.5, 0.3333, 0.2329], ["C", 0.6667, 0.6667, 0.2329], ["C", 0.8333, 0.0, 0.2329], ["C", 0.6667, 0.1667, 0.2329], ["C", 0.8333, 0.5, 0.2329], ["C", 0.0, 0.8333, 0.2329], ["C", 0.0, 0.3333, 0.2329], ["H", 0.1667, 0.6667, 0.2561], ["H", 0.3333, 0.0, 0.2561], ["H", 0.1667, 0.1667, 0.2561], ["H", 0.3333, 0.5, 0.2561], ["H", 0.5, 0.8333, 0.2561], ["H", 0.5, 0.3333, 0.2561], ["H", 0.6667, 0.6667, 0.2561], ["H", 0.8333, 0.0, 0.2561], ["H", 0.6667, 0.1667, 0.2561], ["H", 0.8333, 0.5, 0.2561], ["H", 0.0, 0.8333, 0.2561], ["H", 0.0, 0.3333, 0.2561], ["O", 0.8738, 0.3738, 0.6867], ["Y", 0.5433, 0.1575, 0.9327], ["B", 0.7337, 0.6038, 0.6922], ["Y", 0.3, 0.2803, 0.9353], ["Y", 0.8487, 0.881, 0.6707], ["O", 0.7291, 0.1327, 0.7411], ["O", 0.6768, 0.3454, 0.9635], ["O", 0.2085, 0.7758, 0.7299], ["O", 0.3281, 0.3119, 0.7719], ["O", 0.4991, 0.3266, 0.915], ["O", 0.9792, 0.6238, 0.8661], ["O", 0.5028, 0.1867, 0.8607], ["O", 0.1199, 0.6381, 0.8094], ["O", 0.6943, 0.1385, 0.9012], ["O", 0.3462, 0.1563, 0.9646], ["Y", 0.5515, 0.1016, 0.772], ["O", 0.8462, 0.6792, 0.633], ["N", 0.296, 0.9454, 0.7848], ["Y", 0.0246, 0.3794, 0.9333], ["O", 0.524, 0.884, 0.7544], ["Y", 0.9505, 0.3305, 0.7486], ["O", 0.197, 0.3447, 0.6319], ["O", 0.5596, 0.3263, 0.7801], ["Y", 0.6766, 0.5207, 0.9351], ["B", 0.0838, 0.1508, 0.7126], ["O", 0.3237, 0.1346, 0.6324], ["O", 0.5691, 0.1565, 0.6742], ["O", 0.0927, 0.7977, 0.9055], ["O", 0.1313, 0.6124, 0.6886], ["B", 0.2366, 0.7179, 0.7055], ["B", 0.5853, 0.1616, 0.6454], ["O", 0.3934, 0.983, 0.9051], ["O", 0.9436, 0.2272, 0.8941], ["B", 0.9776, 0.5735, 0.8015], ["O", 0.9813, 0.0047, 0.7115], ["N", 0.6919, 0.7624, 0.8229], ["Y", 0.0848, 0.3943, 0.6717], ["N", 0.8231, 0.6666, 0.8984], ["B", 0.7656, 0.997, 0.9493], ["O", 0.2631, 0.0104, 0.6774], ["Y", 0.2418, 0.0146, 0.8787], ["O", 0.162, 0.548, 0.9057], ["B", 0.3585, 0.9514, 0.8129], ["O", 0.0169, 0.0053, 0.9652], ["O", 0.2785, 0.9157, 0.8387], ["Y", 0.2961, 0.4188, 0.7292], ["Y", 0.5361, 0.9962, 0.865], ["O", 0.8815, 0.7143, 0.6963], ["Y", 0.2012, 0.9763, 0.7385], ["O", 0.0015, 0.4798, 0.6319], ["Y", 0.0516, 0.1621, 0.8597], ["Y", 0.3296, 0.389, 0.8171], ["O", 0.1607, 0.3346, 0.9632], ["Y", 0.4906, 0.7004, 0.6667], ["O", 0.8175, 0.1365, 0.9636], ["O", 0.9913, 0.5043, 0.9642], ["O", 0.3932, 0.7649, 0.8756], ["O", 0.8141, 0.4273, 0.7328], ["B", 0.4601, 0.2814, 0.8534], ["O", 0.026, 0.9666, 0.7711], ["O", 0.6926, 0.8681, 0.9649], ["O", 0.8987, 0.4498, 0.7861], ["Y", 0.7727, 0.9451, 0.7435], ["B", 0.0244, 0.0855, 0.7844], ["O", 0.173, 0.3998, 0.8442], ["B", 0.4611, 0.3414, 0.7627], ["O", 0.6688, 0.8333, 0.6336], ["N", 0.3303, 0.4443, 0.6776], ["O", 0.8988, 0.6495, 0.8066], ["O", 0.0234, 0.936, 0.8554], ["B", 0.7326, 0.8877, 0.8357], ["O", 0.6838, 0.7123, 0.7704], ["Y", 0.4492, 0.259, 0.6941], ["O", 0.8414, 0.6889, 0.9638], ["B", 0.9672, 0.6923, 0.8911], ["O", 0.4401, 0.1105, 0.7304], ["O", 0.5121, 0.4119, 0.7363], ["O", 0.6469, 0.6579, 0.6856], ["O", 0.3351, 0.6613, 0.632], ["Y", 0.0818, 0.8914, 0.8131], ["B", 0.2528, 0.0012, 0.6488], ["Y", 0.3221, 0.7644, 0.9216], ["O", 0.4919, 0.4903, 0.963], ["O", 0.6927, 0.9198, 0.696], ["B", 0.8114, 0.1171, 0.9041], ["O", 0.1915, 0.5097, 0.7537], ["B", 0.3329, 0.4197, 0.648], ["O", 0.1811, 0.8686, 0.6329], ["Y", 0.7661, 0.615, 0.851], ["O", 0.0958, 0.1323, 0.8104], ["O", 0.7697, 0.0064, 0.849], ["Y", 0.5471, 0.9961, 0.7084], ["Y", 0.9475, 0.8927, 0.925], ["O", 0.5288, 0.0301, 0.6305], ["O", 0.1404, 0.114, 0.9052], ["O", 0.5449, 0.4246, 0.8437], ["Y", 0.9398, 0.5943, 0.6643], ["O", 0.3087, 0.229, 0.8522], ["N", 0.0598, 0.2699, 0.7121], ["Y", 0.1802, 0.5985, 0.8585], ["O", 0.4869, 0.9851, 0.964], ["O", 0.6557, 0.2942, 0.631], ["B", 0.6059, 0.6997, 0.7955], ["O", 0.9406, 0.1342, 0.7721], ["Y", 0.7483, 0.5299, 0.7648], ["B", 0.7897, 0.4096, 0.7034], ["O", 0.5035, 0.9876, 0.8155], ["O", 0.3266, 0.6692, 0.9632], ["O", 0.9897, 0.0104, 0.6334], ["N", 0.7964, 0.9937, 0.9198], ["O", 0.4635, 0.4774, 0.6319], ["N", 0.7009, 0.4585, 0.6893], ["Y", 0.3117, 0.7247, 0.7721], ["O", 0.2291, 0.1825, 0.7174], ["O", 0.4569, 0.6233, 0.797], ["O", 0.3793, 0.7658, 0.6984]]}, "definitions": "The barrier for holes is the channel's valence edge less the insulator's, and that for electrons is the insulator's conduction edge less the channel's. By our own rule, the glass's valence edge passes over one filled level for every 20 anions, which in oxides usually puts it 0.2 to 0.7 eV under the highest, and with nitrogen can put it further. Its conduction edge passes over up to as many empty levels that are spread over fewer than ten atoms.", "run_times": ["r²SCAN and HSE06 on the channel's crystal (8 atoms): 8 s on 16 vCPUs (Intel Xeon).", "melt, quench and vibrations of the glass with PET-MAD, 6 runs (109 atoms): 1,598 to 2,166 s each on 4 vCPUs (AMD EPYC).", "r²SCAN relaxation of the glass in the DFT code, 6 runs (109 atoms): 165 to 963 s each on 16 vCPUs (AMD EPYC, Intel Xeon).", "levels of the glass in the DFT code, once with HSE06 and twice with dielectric-dependent PBE0, 6 runs (109 atoms): 217 to 630 s each on 16 vCPUs (AMD EPYC, Intel Xeon).", "melt and quench of the insulator on the channel with PET-MAD, 10 runs (284 atoms): 657 to 2,037 s each on 16 vCPUs (AMD EPYC, Intel Xeon).", "r²SCAN relaxation of the stack in the DFT code, 10 runs (380 atoms): 227 to 508 s each on 16 vCPUs (AMD EPYC, Intel Xeon)."]}